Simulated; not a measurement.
{"property": "how strain changes a hop's barrier", "host": "wurtzite GaN", "formula": "GaN", "defect": "an interstitial Ar", "symbol": "Ar_i", "method": "Plane-wave PAW DFT, in a supercell of 156 sites with one k-point away from Γ, Gaussian smearing of 0.01 eV and no symmetry, at 0 K and without vibrations, dispersion or spin–orbit coupling. The starts are the lowest form and the highest saddle of the lowest path for long-range travel that a search with elastic bands had found in r²SCAN, without strain and with an older build. r²SCAN relaxed the atoms to 0.005 eV/Å without strain, and to 0.01 at each strain of the series. The saddle, to twice those forces, came from a minimum-mode search that tested its curvature and order once but not its ends, and was mostly followed by relaxations across that mode and our own Newton steps along it. HSE06 and PBEsol each moved the atoms again, without strain. Each method has its own lattice and elastic constants, and its cutoff's middle is 570 eV in r²SCAN, 510 eV in HSE06 and 510 eV in PBEsol. Each relaxed cell was searched for lower electronic states. A strained one starts from the unstrained structure and magnetic order, so another form may come lower under strain. Dipoles come from the stress less the perfect supercell's, averaged over the defect's own symmetry.", "known_error": "This kind missed its check against measurements. The main methods missed five measured migration volumes, all small, by 93% of their mean size on average. Only one was in a host with a gap, germanium, where r²SCAN has the right sign but over twice the size. No saddle's anisotropy was checked. A migration volume can depend on the supercell's size, mostly in oxides and Ge. In r²SCAN a larger supercell changed 13 of 77 migration volumes by over 10% and 0.5 Å³, with a median of 19% among those. Ten of them were among the 32 in oxides, and two among the five in Ge.", "definitions": "Strain and stress are positive in tension. The conventional cell's a lies along x and its b in the plane of x and y, and tensors are listed as xx, yy, zz, yz, xz and xy. The elastic dipole is minus the formation energy's slope in the strain, with the atoms' chemical potentials fixed. The relaxation volume is that energy's slope in the pressure, where 1 Å³ is 6.24 meV/GPa. It's the crystal's change of volume at a fixed number of sites. An atom's listed neighbours are only its nearest, and may leave out bonds that are over about a tenth longer. The barrier is the saddle's energy over the lowest form's, which needn't lie beside it, and leaves out the defect's formation. The migration dipole is the saddle's less the mean over the lowest form's orientations, and a positive migration volume means that pressure raises the barrier. Under biaxial strain the crystal is a film on the named plane with a free face, and under uniaxial stress a bar along the named direction with free sides, both by linear elasticity. Slopes are for the printed orientation under each equivalent plane or direction. The series takes at each sign the one that lowers the energy most, as if the defect could turn, and does so for the form and the saddle separately, so it gives the easiest copy of this hop, which needn't be enough for long-range travel. The barrier's slopes hold only while a strain splits the lowest form's orientations by less than kT.", "notes": ["This charge needn't be the stable one at a given Fermi level.", "Without strain, one such path runs only within one plane, or any equivalent one, and the search found none as low that spreads further."], "host_crystal": {"space_group": "P6_3mc", "a_b_c_Å": {"r²SCAN": [3.184, 3.184, 5.184], "HSE06": [3.185, 3.185, 5.178], "PBEsol": [3.183, 3.183, 5.185]}, "volume_per_atom_Å3": {"r²SCAN": 11.38, "HSE06": 11.37, "PBEsol": 11.37}, "bulk_modulus_GPa": {"r²SCAN": 196, "HSE06": 199, "PBEsol": 189}, "elastic_constants_in_r²SCAN_GPa": {"C11": 362, "C12": 133, "C13": 94, "C33": 400, "C44": 98, "C66": 115}, "band_gap_eV": {"r²SCAN": 2.37, "HSE06": 3.22, "PBEsol": 1.89}, "gap_under_pressure_meV_per_GPa": {"r²SCAN": 35.7, "HSE06": 38.6, "PBEsol": 34.9}}, "lowest_form": {"charge": 0, "net_spin_μB": 0, "structure_in_r²SCAN": {"point_group_within_0.1_Å": "3m", "in_words": "One Ar lies between the sites, with 1 Ga at 2.15 Å and 1 N at 2.24 Å. One Ga lies between the sites, with 4 N at 1.96 to 2.02 Å, 1 Ar at 2.15 Å and 3 Ga at 2.59 to 2.60 Å. One N lies between the sites, with 4 Ga at 1.93 Å and 1 Ar at 2.24 Å. A site of Ga, which in the perfect crystal has 4 neighbours at a mean 1.95 Å, is empty, with 3 N at 2.12 to 2.13 Å from its middle. A site of N, which in the perfect crystal has 4 neighbours at a mean 1.95 Å, is empty, with 3 Ga at 2.11 Å from its middle. The host's other largest moves are N by 0.31 Å, N by 0.31 Å and N by 0.31 Å.", "nearest_atoms_Å": ["Ga 0.00 0.00 -2.17", "Ar -0.01 0.00 -0.03", "N 0.00 0.00 2.21", "Ga 0.00 0.00 4.14", "Ga 0.01 1.90 1.90", "Ga -1.65 -0.95 1.89", "Ga 1.65 -0.95 1.89", "N 1.68 -0.96 -1.86", "N 0.01 1.94 -1.86", "N -1.67 -0.96 -1.88", "N 0.00 0.00 -4.20", "N 0.01 2.03 3.81", "N -1.75 -1.01 3.81", "N 1.77 -1.00 3.81", "Ga 1.76 -1.01 -3.78", "Ga 0.00 2.03 -3.79", "Ga -1.76 -1.01 -3.80"]}, "Bader_charges_and_volumes_in_r²SCAN": "Ar -0.09 e and 16.1 Å³; Ga +1.69 e and 8.0 Å³; N -1.62 e and 11.4 Å³; the perfect host's Ga +1.67 e and 9.2 Å³; the perfect host's N -1.67 e and 13.6 Å³", "elastic_dipole_eV": {"r²SCAN": [17.8, 17.8, 43.3, 0.0, 0.0, 0.0], "HSE06": [17.8, 17.8, 43.2, 0.0, 0.0, 0.0], "PBEsol": [16.9, 16.9, 41.1, 0.0, 0.0, 0.0]}, "relaxation_volume_Å3": {"r²SCAN": 21.5, "HSE06": 21.2, "PBEsol": 21.2}}, "saddle": {"charge": 0, "net_spin_μB": 0, "structure_in_r²SCAN": {"point_group_within_0.1_Å": "m", "in_words": "One Ar lies between the sites, with 3 Ga at 2.23 to 2.30 Å, 3 N at 2.28 to 2.35 Å, 3 N at 2.51 to 2.61 Å and 3 Ga at 2.54 to 2.67 Å. The host's other largest moves are Ga by 0.44 Å and N by 0.37 Å.", "nearest_atoms_Å": ["Ar 0.00 0.00 0.00", "Ga 0.00 -1.78 -1.35", "N 0.00 -1.83 1.36", "Ga -1.71 1.18 -0.99", "Ga 1.71 1.18 -0.98", "N -1.72 1.16 1.10", "N 1.72 1.16 1.11", "N 1.68 -0.77 -1.70", "N -1.68 -0.77 -1.70", "Ga 1.63 -0.81 1.78", "Ga -1.63 -0.80 1.78", "N 0.00 2.06 -1.60", "Ga 0.00 2.05 1.71"]}, "Bader_charges_and_volumes_in_r²SCAN": "Ar -0.17 e and 12.3 Å³", "elastic_dipole_eV": {"r²SCAN": [25.8, 27.4, 30.9, -0.9, 0.0, 0.0], "HSE06": [25.7, 27.3, 30.3, -0.9, 0.0, 0.0], "PBEsol": [24.4, 26.0, 29.4, -1.0, 0.0, 0.0]}, "relaxation_volume_Å3": {"r²SCAN": 22.9, "HSE06": 22.4, "PBEsol": 22.5}}, "hop": {"largest_moves_between_its_ends": "Ar by (0.0, 1.8, 0.0) Å, N by (0.0, -0.2, -1.1) Å and Ga by (0.0, -0.2, 1.1) Å", "barrier_eV": {"r²SCAN": 1.26, "HSE06": 1.2, "PBEsol": 1.09}, "migration_dipole_eV": {"r²SCAN": [7.9, 9.6, -12.5, -0.9, 0.0, 0.0], "HSE06": [7.9, 9.5, -12.9, -0.9, 0.0, 0.0], "PBEsol": [7.5, 9.0, -11.7, -1.0, 0.0, 0.0]}, "migration_volume_Å3": {"r²SCAN": 1.4, "HSE06": 1.2, "PBEsol": 1.4}, "slopes_of_the_barrier": {"meV_per_%_of_biaxial_strain": {"(0 0 1)": {"r²SCAN": -234, "HSE06": -236, "PBEsol": -222}}, "meV_per_%_of_strain_under_uniaxial_stress": {"[1 0 0]": {"r²SCAN": -68, "HSE06": -70, "PBEsol": -64}, "[1 1 0], [0 1 0]": {"r²SCAN": -85, "HSE06": -85, "PBEsol": -80}}}, "classical_rates_with_an_assumed_prefactor_of_1e13_per_s": {"at_400_°C": {"log10_of_hops_per_s": {"r²SCAN": 3.6, "HSE06": 4.0, "PBEsol": 4.9}, "factor_at_1_GPa_of_pressure": {"r²SCAN": 0.86, "HSE06": 0.88, "PBEsol": 0.86}, "range_of_the_methods_in_decades": 1.3}, "at_1000_°C": {"log10_of_hops_per_s": {"r²SCAN": 8.0, "HSE06": 8.2, "PBEsol": 8.7}, "factor_at_1_GPa_of_pressure": {"r²SCAN": 0.92, "HSE06": 0.94, "PBEsol": 0.92}, "range_of_the_methods_in_decades": 0.7}}}, "agreement_of_the_methods": "Each of the defect's volumes and slopes has 3 methods. Of the 6 that aren't close to zero, they agree on every sign, and their range is a median 6% of the largest size.", "series_in_r²SCAN": {"hydrostatic_pressure": {"volume_change_%": [-1.5, 0.0, 1.5], "pressure_GPa": [3.05, 0.0, -2.84], "lowest_form": {"change_in_formation_energy_meV": [400, 0, -391], "mean_distance_from_Ar_to_its_1_nearest_Ga_Å": [2.139, 2.148, 2.156]}, "saddle": {"change_in_formation_energy_meV": [427, 0, -414], "mean_distance_from_Ar_to_its_3_nearest_Ga_Å": [2.267, 2.276, 2.285]}, "barrier_eV": [1.287, 1.26, 1.236]}, "biaxial_strain_on_(0 0 1)": {"strain_%": [-2.0, -1.0, 0.0, 1.0, 2.0], "stress_GPa": [-9.67, -4.67, 0.0, 4.32, 8.31], "volume_change_per_unit_strain": 1.53, "lowest_form": {"change_in_formation_energy_meV": [289, 148, 0, -158, -326], "mean_distance_from_Ar_to_its_1_nearest_Ga_Å": [2.151, 2.149, 2.148, 2.146, 2.145]}, "saddle": {"change_in_formation_energy_meV": [793, 391, 0, -383, -762], "mean_distance_from_Ar_to_its_3_nearest_Ga_Å": [2.237, 2.256, 2.276, 2.297, 2.317]}, "barrier_eV": [1.764, 1.502, 1.26, 1.034, 0.824]}, "uniaxial_stress_along_[1 0 0]_unless_another_is_named": {"strain_%": [-1.0, 0.0, 1.0], "stress_GPa": [-3.1, 0.0, 2.98], "volume_change_per_unit_strain": 0.52, "lowest_form": {"change_in_formation_energy_meV": [48, 0, -58], "mean_distance_from_Ar_to_its_1_nearest_Ga_Å": [2.148, 2.148, 2.147]}, "saddle": {"direction": ["[1 0 0]", null, "[1 1 0]"], "change_in_formation_energy_meV": [120, 0, -135], "mean_distance_from_Ar_to_its_3_nearest_Ga_Å": [2.271, 2.276, 2.284]}, "barrier_eV": [1.331, 1.26, 1.183]}}, "run_times": ["r²SCAN relaxation and search for lower states of the perfect supercell, in the DFT code (156 atoms): 181 s on 8 vCPUs (AMD EPYC).", "r²SCAN relaxation and search for lower states, in the DFT code (157 atoms): 226 s on 8 vCPUs (Intel Xeon).", "r²SCAN relaxations and searches for lower states under strain of the perfect supercell, in the DFT code, 4 runs (156 atoms): 207 to 513 s each on 8 vCPUs (AMD EPYC).", "r²SCAN relaxations and searches for lower states under strain, in the DFT code (157 atoms): 1,019 s on 8 vCPUs (AMD EPYC).", "r²SCAN saddle search and search for lower states, in the DFT code (157 atoms): 710 s on 8 vCPUs (AMD EPYC).", "r²SCAN saddle searches and searches for lower states under strain, in the DFT code (157 atoms): 1,281 s on 8 vCPUs (AMD EPYC).", "HSE06 relaxation and search for lower states of the perfect supercell, in the DFT code (156 atoms): 30 s on one H200.", "HSE06 relaxation and search for lower states, in the DFT code (157 atoms): 26 s on one H200.", "HSE06 saddle search and search for lower states, in the DFT code (157 atoms): 30 s on one H200.", "PBEsol relaxation and search for lower states of the perfect supercell, in the DFT code (156 atoms): 77 s on 8 vCPUs (AMD EPYC).", "PBEsol relaxation and search for lower states, in the DFT code (157 atoms): 144 s on 8 vCPUs (Intel Xeon).", "PBEsol saddle search and search for lower states, in the DFT code (157 atoms): 260 s on 8 vCPUs (Intel Xeon)."]}